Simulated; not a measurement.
{"formula": "Fr3AlGe2O7", "space_group": "C2/c", "property": "electric field gradients and quadrupole couplings", "method": {"name": "r²SCAN", "program": "dft", "known_error": "In our tests on 74 crystals, 83 quadrupole couplings of various elements lay typically 10% from the measured ones, and within 25% four times in five, though small ones can be far off."}, "notes": ["The gradients are for atoms at rest. Vzz is the tensor's principal value of largest size. A coupling is the size of eQVzz/h, for the isotope's tabulated quadrupole moment Q (Stone, IAEA, INDC(NDS)-0833, 2021). A site's number counts its element's sites in the structure's order.", "We haven't compared a gradient at Fr1 and Fr2 with measurement, so the known error doesn't cover it.", "The values leave out spin–orbit coupling.", "The remaining notes are on the crystal's structure and ground state.", "Nearly all the compounds of Fr from which the hull is built are copies of like elements' compounds, so a missing competing phase is likelier than usual.", "The gap in r²SCAN is typically 20 to 30% too narrow, by our tests."], "caution": "Some of these results are doubtful; see the notes after them.", "structure": {"cell": {"a": 9.859, "b": 17.566, "c": 7.713, "beta": 126.72}, "sites": [["Fr", "4e", 0, 0.0144, 0.25], ["Fr", "8f", 0.2092, 0.1955, 0.7262], ["Al", "4e", 0, 0.443, 0.25], ["Ge", "8f", 0.158, 0.4019, 0.7368], ["O", "4e", 0, 0.6427, 0.25], ["O", "8f", 0.0964, 0.3814, 0.4745], ["O", "8f", 0.1476, 0.1355, 0.0668], ["O", "8f", 0.1554, 0.4988, 0.2676]], "relaxed_in": "r²SCAN", "starting_structure": "a guess, made by putting other elements into another crystal's structure, with its cell estimated from like compounds, by learned potentials and a fit to DFT's volumes"}, "values": {"sites": {"Fr1": {"Vzz_1e21_V_per_m2": -12.8, "asymmetry": 0.96}, "Fr2": {"Vzz_1e21_V_per_m2": -12.9, "asymmetry": 0.14}, "Al": {"Vzz_1e21_V_per_m2": 0.23, "asymmetry": 0.03, "Vzz_axis": "at 46° to its shortest bond (to O)", "isotope": "27Al", "quadrupole_coupling_size_MHz": 0.824, "highest_NQR_line_MHz": 0.247}, "Ge": {"Vzz_1e21_V_per_m2": -8.89, "asymmetry": 0.56, "isotope": "73Ge", "quadrupole_coupling_size_MHz": 42.1, "highest_NQR_line_MHz": 6.84}, "O1": {"Vzz_1e21_V_per_m2": 10.3, "asymmetry": 0.67, "isotope": "17O", "quadrupole_coupling_size_MHz": 6.38, "highest_NQR_line_MHz": 1.78}, "O2": {"Vzz_1e21_V_per_m2": 8.56, "asymmetry": 0.25, "isotope": "17O", "quadrupole_coupling_size_MHz": 5.3, "highest_NQR_line_MHz": 1.57}, "O3": {"Vzz_1e21_V_per_m2": 9.82, "asymmetry": 0.05, "isotope": "17O", "quadrupole_coupling_size_MHz": 6.08, "highest_NQR_line_MHz": 1.82}, "O4": {"Vzz_1e21_V_per_m2": 8.65, "asymmetry": 0.39, "isotope": "17O", "quadrupole_coupling_size_MHz": 5.36, "highest_NQR_line_MHz": 1.56}}}, "ground_state": {"method": "r²SCAN", "program": "dft", "energy_above_hull_meV_per_atom": 0, "magnetic_order": "none"}, "notes_on_the_results": {"notes": ["By Löwdin's projections, Al's p orbital along the axis of Vzz holds 0.44 electrons, and the two across it 0.41 each on average. These counts move charge from anions to cations, so they compare only between sites with like neighbours, and to about 0.03 electron. In our tests an imbalance of under 0.2 electron followed the gradient poorly.", "Where the asymmetry is near 1, Vzz's sign and axis say little."]}, "run_times": {"this_property": ["r²SCAN single point with electric field gradients (26 atoms, 75 k-points): 27 s on 16 vCPUs (Intel Xeon).", "r²SCAN single point (26 atoms, 75 k-points): 30 s on 16 vCPUs (Intel Xeon).", "Together these used 15 vCPU-minutes."]}}